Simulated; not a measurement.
{"formula": "Sr2NbMoO6", "space_group": "C2/m", "property": "electronic permittivity and Born charges", "method": {"name": "HSE06 perturbation theory, with the ions held, on the structure from r²SCAN+U (U = 2.7 eV on Mo), in its magnetic order and averaged over that order's domains", "program": "dft", "known_error": "In our tests of HSE06 on 15 magnetic insulators, beside four in which it gave no value or didn't finish, the electronic permittivity was typically 6% from the measured one, and no crystal's mean error was much over 10%, except in two compounds of Eu, whose values were 20 and 51% too high, but no tested crystal had a moment on a 4d or 5d metal."}, "notes": ["The indices and the reflectance, at normal incidence, hold well below the gap and above the vibrations, and the polarisability is by Clausius and Mossotti's relation. A single permittivity is a mean over directions, and the single index and the reflectance follow from the mean electronic permittivity. The principal indices are listed lowest first, and the birefringence is their spread.", "Tensors have x along a and y in the plane of a and b, and a Born tensor is that of the atom at its site's listed position, with a row for each direction of the field. An element's sites are numbered in the structure's order.", "The structure's stability wasn't tested in HSE06.", "The remaining notes are on the crystal's structure and ground state.", "A non-collinear magnetic order, of which none was calculated, may be lower.", "The gap in r²SCAN+U may be too narrow, but a U on Mo or W can also open a gap in a crystal that is really a metal.", "r²SCAN+U can choose the wrong magnetic order, or give one to a crystal that really has none."], "caution": "The crystal's structure or ground state is in some doubt; see the notes after the results.", "values": {"electronic_permittivity": 5.81, "refractive_index": 2.41, "principal_refractive_indices": [2.369, 2.427, 2.437], "birefringence": 0.068, "reflectance_below_the_gap": 0.171, "electronic_polarisability_Å3_per_formula_unit": 19.3, "electronic_permittivity_tensor": [[5.71, 0, -0.15], [0, 5.89, 0], [-0.15, 0, 5.84]], "born_charges_e": [{"site": "Sr", "mean": 2.59, "tensor": [[2.57, 0, -0.03], [0, 2.59, 0], [-0.09, 0, 2.62]]}, {"site": "Nb", "mean": 8.07, "tensor": [[8.16, 0, 0.81], [0, 8.05, 0], [-0.97, 0, 8.01]]}, {"site": "Mo", "mean": 3.26, "tensor": [[3.32, 0, 0.12], [0, 3.1, 0], [-0.05, 0, 3.36]]}, {"site": "O1", "mean": -2.76, "tensor": [[-3.56, 0, -1.81], [0, -1.56, 0], [-1.38, 0, -3.16]]}, {"site": "O2", "mean": -2.75, "tensor": [[-2.38, -1.01, 0.69], [-1.22, -3.3, 1.21], [0.99, 1.29, -2.57]]}]}, "structure": {"cell": {"a": 9.859, "b": 5.691, "c": 5.743, "beta": 125.45}, "sites": [["Sr", "4i", 0.25, 0, 0.7558], ["Nb", "2a", 0, 0, 0], ["Mo", "2d", 0, 0.5, 0.5], ["O", "4i", 0.2423, 0, 0.3087], ["O", "8j", 0.0356, 0.2443, 0.7937]], "relaxed_in": "r²SCAN+U (U = 2.7 eV on Mo)", "starting_structure": "a calculated one, made by putting other elements into a structure from the Materials Project or the Crystallography Open Database and relaxing it with the learned potential PET-OMat"}, "ground_state": {"method": "r²SCAN+U", "program": "dft", "energy_above_hull_meV_per_atom": 0, "magnetic_order": "antiferromagnetic"}, "notes_on_the_results": {"notes": ["The remaining notes are on the crystal's structure and ground state.", "The lowest calculated mixture of competing phases rests on the fitted energy of Mo, with which that metal's compounds are usually off by 0.1 eV for each of its atoms, and seldom by over 0.3. Alloys and other metal-rich compounds of Mo are left out in r²SCAN+U, and one of them might lower the mixture.", "In its magnetic order, a distortion shifts atoms by up to 0.04 Å, which is averaged out in the structure that is given."]}, "run_times": {"this_property": ["HSE06 single point (20 atoms, 18 k-points, spin-polarised): 26 s on 16 vCPUs (Intel Xeon).", "HSE06 DFPT permittivity and Born charges with their ground state (20 atoms, 18 k-points, further k-points of its own for the field's response, spin-polarised): 5.9 min on 32 vCPUs (Intel Xeon).", "Together these used 3.3 vCPU-hours."]}}